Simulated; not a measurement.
{"formula": "NaBCl4", "space_group": "I-42m", "property": "orbital make-up of the electronic states", "method": {"name": "r²SCAN, with Löwdin's projections of the states", "program": "our DFT code", "known_error": "In our tests on 61 crystals, our DFT code and VASP agreed within 0.05 eV on a centre and 1 point on a share nine times in ten, but another choice of orbitals often changes a share by 10 to 60% of itself, and typically moves a centre by 0.1 eV, or by 0.3 for an early metal's d and 0.7 for a metal's p."}, "notes": ["Our DFT code projects the states on free atoms' orbitals, made orthogonal by Löwdin's method, and our own script averages over energy, so counts and shares are approximate.", "A shell's centre is the mean energy of the middle 80% of its filled states, over all its element's atoms, and its marks are the means around their 10% and 90% points. Its count includes its share of the bonds, so a formally empty shell has one too.", "Energies are from the valence-band top, and states are counted down to −17 eV. A shell may have gaps between its marks, so its centre is a mean and needn't be a level. Weight in a distant band can pull a mark far out, and the centre too.", "The shares of the highest filled and the lowest empty state are means over any states that are degenerate with them. Those within 0.3 eV can differ, since a flatter band nearby can outweigh that state.", "The remaining notes are on the crystal's structure and ground state.", "The gap of a halide in r²SCAN is typically 25 to 35% too narrow, by our tests."], "caution": "Some of these results are doubtful; see the notes after them.", "structure": {"cell": {"a": 6.212, "c": 7.276}, "sites": [["Na", "2a", 0, 0, 0], ["B", "2b", 0, 0, 0.5], ["Cl", "8i", 0.172, 0.172, 0.3509]], "relaxed_in": "r²SCAN", "starting_structure": "a calculated one, made by putting other elements into a structure from the Materials Project or the Crystallography Open Database and relaxing it with the learned potential PET-OMat"}, "values": {"filled_shells": {"B 2p": {"electrons_per_atom": 2.1, "centre_eV": null, "lower_mark_eV": null, "upper_mark_eV": -3.8}, "Cl 3p": {"electrons_per_atom": 5.3, "centre_eV": -1.98, "lower_mark_eV": -4.9, "upper_mark_eV": -0.6}}, "shares_within_0.3_eV_of_the_valence_band_top_percent": {"Cl 3p": 100}, "shares_within_0.3_eV_of_the_conduction_band_bottom_percent": {"Cl 3p": 21, "B 2p": 1, "the rest": 78}, "shares_of_the_highest_filled_state_percent": {"Cl 3p": 100}, "shares_of_the_lowest_empty_state_percent": {"Cl 3p": 1, "the rest": 99}}, "ground_state": {"method": "r²SCAN", "program": "our DFT code", "energy_above_hull_meV_per_atom": 13, "magnetic_order": "none"}, "notes_on_the_results": {"notes": ["Part of B 2p lies far down, among the s bands, which pull its lower mark down to −14.4 eV, and can pull its centre too, which comes out at −7.75 eV, so neither is given as a value.", "The rest of the states lies in shells that aren't named, such as most elements' outer s, or in no orbital, as between the atoms. At the conduction-band bottom it is so large that the named shells are a poor description. Most metals' empty p shells aren't projected on, so their neighbours' counts and shares take in part of that weight.", "The remaining notes are on the crystal's structure and ground state.", "Another structure of this formula, one built by analogy with a form of LiGaCl₄, in space group P2_1/c, lies 10 meV per atom below the crystal."]}, "run_times": {"this_property": ["Our DFT code, r²SCAN single point with density of states (6 atoms, 6×6×6 k-mesh, 13×13×13 k-mesh for the density of states): 14 s on 16 vCPUs (Intel Xeon)."]}}